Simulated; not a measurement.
{"formula": "Ti5Sn", "space_group": "Cmmm", "property": "Bader charges", "method": {"name": "r²SCAN, with Bader's analysis of an all-electron density by linearised augmented plane waves (LAPW), on the structure that was relaxed by PAW", "program": "The DFT code, after a first analysis in the DFT code", "known_error": "LAPW is used since a first analysis by PAW showed a very flat density between the atoms. There a small change of the density can create, remove or multiply the electrons outside the atoms, and the DFT code warns that even a small error or strain can change an atom's charge by over 1 e. We give no figure for LAPW's own error, and these values are for one functional, one volume and one k-mesh, and for its default basis. A larger basis can still change or remove a faint maximum."}, "notes": ["Sites are numbered by element in the order of the structure's list, and are given only where an element's atoms differ by 0.05 e or more.", "A Bader charge is not an oxidation state: in a salt it's usually smaller, and in an alloy it also counts how the atoms share the space.", "Our own script averages the atoms' charges, and gives any maximum of the density on a bond between two like atoms of a non-metal or metalloid to those atoms.", "Electrons between the atoms, as in an electride, count as an atom's unless the density has a maximum there.", "The values leave out spin–orbit coupling.", "The remaining notes are on the crystal's structure and ground state.", "r²SCAN can give a metal moments that are too large, or that the real one lacks, and can choose the wrong order."], "structure": {"cell": {"a": 4.063, "b": 13.186, "c": 4.02}, "sites": [["Ti", "2a", 0, 0, 0], ["Ti", "4i", 0, 0.3269, 0], ["Ti", "4j", 0, 0.1744, 0.5], ["Sn", "2c", 0.5, 0, 0.5]], "relaxed_in": "r²SCAN", "starting_structure": "a calculated one from the Alexandria database"}, "values": {"mean_charges_e": {"Ti": 0.44, "Sn": -1.75}, "charges_of_unlike_sites_e": {"Ti1": 0.56, "Ti2": 0.43, "Ti3": 0.38}, "mean_basin_volumes_Å3": {"Ti": 15.3, "Sn": 29.4}, "electrons_outside_the_atoms_per_formula_unit": 0.43}, "ground_state": {"method": "r²SCAN", "program": "dft", "energy_above_hull_meV_per_atom": 19, "magnetic_order": "antiferromagnetic"}, "notes_on_the_results": {"notes": ["The density has maxima away from the nuclei, whose 0.43 electrons per formula unit belong to no atom.", "Those maxima are faint: on the way to a nearby nucleus the density falls by at most 0.17%. The charges of a formula unit's atoms add up to the electrons outside the atoms, and so depend on them too.", "Without the faint maxima, the charge of one of Ti's sites would be about 0.11 e lower, by a rough estimate that shares each maximum equally among its nearest atoms.", "No other run in this record confirms LAPW's figures.", "The LAPW run was spin-polarised, and its cell of 12 atoms ended with an absolute magnetisation of 4.41 μB, for the first analysis's 4.11."]}, "run_times": {"this_property": ["r²SCAN single point with Bader charges (12 atoms, 400 k-points, spin-polarised): 53 s on 16 vCPUs (AMD EPYC).", "r²SCAN all-electron LAPW single point with Bader charges (12 atoms, 400 k-points, spin-polarised): 8.5 min on 4 vCPUs (Intel Xeon).", "Together these used 48 vCPU-minutes."]}}